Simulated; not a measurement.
{"formula": "BaAu5Ge2", "space_group": "Immm", "property": "Mössbauer parameters", "of": {"nucleus": "197Au"}, "method": {"name": "r²SCAN", "program": "dft", "known_error": "Those of linear gold(I) were 11 to 38% too small, and those of square-planar gold(III) up to 1.9 mm/s off, most of all where the measured one is near zero."}, "notes": ["Spin–orbit coupling is left out, which can move the gradients at and beside Au. In our tests it moved some heavy elements' by next to nothing, and Bi's in Bi₂Se₃ by over half."], "caution": "The crystal's structure or ground state is in some doubt; see the notes after the results.", "structure": {"cell": {"a": 4.631, "b": 7.235, "c": 10.234}, "sites": [["Ba", "2a", 0, 0, 0], ["Au", "2d", 0.5, 0, 0.5], ["Au", "8l", 0, 0.1918, 0.357], ["Ge", "4j", 0.5, 0, 0.2543]], "relaxed_in": "r²SCAN", "starting_structure": "a calculated one from the Alexandria database"}, "values": {"sites": {"Au1": {"isomer_shift_mm_per_s": null, "quadrupole_splitting_mm_per_s": 3.41, "Vzz_1e21_V_per_m2": 29.2, "asymmetry": 0.8, "Vzz_axis": "along b"}, "Au2": {"isomer_shift_mm_per_s": null, "quadrupole_splitting_mm_per_s": -1.78, "Vzz_1e21_V_per_m2": -16.7, "asymmetry": 0.14, "Vzz_axis": "towards a neighbouring Au"}}}, "ground_state": {"method": "r²SCAN", "program": "dft", "energy_above_hull_meV_per_atom": 48, "magnetic_order": "none"}, "notes_on_the_results": {"notes": ["The parameters are for atoms at rest. Velocities are for the γ ray of 77.3 keV. The splitting has the sign of eQVzz, for the ground level's tabulated quadrupole moment Q of +547 mb (Stone, IAEA, INDC(NDS)-0833, 2021). A site's number counts its element's sites in the structure's order.", "At Au1 the isomer shift comes out as +1.96 mm/s.", "At Au2 the isomer shift comes out as +2.33 mm/s.", "By Löwdin's projections in the DFT code, Au1's d orbitals hold 9.67 electrons, and dxy + dx²−y² − (dxz + dyz)/2 − dz² is −0.08, with z along the axis of Vzz; Au2's d orbitals hold 9.68 electrons, and dxy + dx²−y² − (dxz + dyz)/2 − dz² is +0.07, with z along the axis of Vzz. These counts move charge from anions to cations, so they compare only between sites with like neighbours, and to about 0.03 electron. A positive imbalance makes Vzz more positive, but uneven p orbitals, which aren't counted, often outweigh it.", "The isomer shift is against a source in Pt, from the density at the nucleus by a straight line that is fitted to the measured shifts of 12 sites. It misses those by nearly a fifth of their range, so the shift isn't given as a value.", "The remaining notes are on the crystal's structure and ground state.", "The crystal lies 48 meV per atom above another structure of this formula, one from the Materials Project in space group Pnma."]}, "run_times": {"this_property": ["r²SCAN single point with electric field gradients (8 atoms, 2,304 k-points): 2.7 min on 4 vCPUs (Intel Xeon).", "r²SCAN single point with electric field gradients on a coarser k-mesh as a check (8 atoms, 1,215 k-points): 78 s on 4 vCPUs (Intel Xeon).", "r²SCAN single point (8 atoms, 576 k-points): 65 s on 4 vCPUs (Intel Xeon).", "Together these used 20 vCPU-minutes."]}}